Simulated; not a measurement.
{"formula": "AgCd2InSe4", "space_group": "I-42m", "property": "point defect", "of": {"defect": "Mg on In's site"}, "method": {"name": "r²SCAN+rVV10 supercell at one k-point, searched from several starting structures in PBEsol, corrected for its size, and set against HSE06's band edges", "program": "VASP 6.6.1, with our DFT code for the band edges and the permittivity, and pydefect 0.10.1 for the correction", "known_error": "Twenty-four acceptors' levels were 0.26 eV from measured ones on average, and mostly too deep; formation energies were 0.5 eV off for Schottky and Frenkel pairs, nearly all in halides, and a like calculation of neutral oxygen vacancies was 0.8 eV off."}, "notes": ["Charges from +1 to −1 were calculated, in a supercell of 48 atoms whose images lie 11.4 Å apart. There, at one mean-value k-point, away from Γ, VASP relaxed eight defect structures with PBEsol, and then, with r²SCAN+rVV10, the best at each charge that the defect held. A relaxation stops, often at its first step in the second functional, once it is predicted to gain under 4 meV more in the first or 8 meV in the second, and that gain is counted. One that runs out of steps may have up to 50 meV left. The size correction (after Kumagai and Oba) uses a static permittivity of 10.4 to 10.6 by axis.", "Only the nearest neighbours are listed, so longer bonds may be left out.", "The remaining notes are on the crystal's structure and ground state.", "r²SCAN+rVV10 puts Cu's and Ag's filled d levels too high, so such a compound's gap is typically 0.6 to 1.1 eV too narrow, and can close."], "values": {"host_band_gap_eV": 1.19, "stable_charges": [0, -1], "transition_levels": [{"charges": "0/-1", "above_valence_band_eV": 0.07, "below_conduction_band_eV": 1.13, "kind": "shallow acceptor"}], "formation_energy_with_fermi_level_at_valence_band_top_eV": {"+1": 1.79, "0": 1.12, "-1": 1.19}, "formation_energy_with_fermi_level_in_mid_gap_eV": 0.59, "growth_for_these_energies": {"favours_the_defect": "most", "chemical_potentials_from_elements_at_0_K_eV": {"Mg": -2.88, "In": -1.71}, "in_equilibrium_with": ["solid CdSe from the Materials Project", "solid Ag₂Se from the Materials Project", "solid MgSe from the Materials Project", "solid MgSe₂ from the Materials Project"]}}, "structure": {"cell": {"a": 6.115, "c": 11.978}, "sites": [["Ag", "2a", 0, 0, 0], ["Cd", "4d", 0, 0.5, 0.25], ["In", "2b", 0, 0, 0.5], ["Se", "8i", 0.2468, 0.2468, 0.3769]], "relaxed_in": "r²SCAN+rVV10", "starting_structure": "a calculated one from the Alexandria database"}, "ground_state": {"method": "r²SCAN+rVV10", "program": "our DFT code", "energy_above_hull_meV_per_atom": 1, "magnetic_order": "none"}, "notes_on_the_results": {"notes": ["Aligned by the mean electrostatic potential, HSE06's valence-band top lies 0.32 eV below r²SCAN+rVV10's, and its conduction-band bottom 0.24 eV above r²SCAN+rVV10's, whose gap is 0.63 eV with the supercell's settings. Unless it is said below, a deep level stays put while those edges move, so its depth changes by that edge's shift.", "The level (0/−1) is shallow: no deeper state of its hole was found by a search that began in PBEsol, and a hydrogen-like model with a calculated band mass of 0.52 free-electron masses binds it by roughly 0.065 eV. No positive state was found to be stable in the gap (though the crossing (+1/−1) lies only 0.30 eV inside the valence band).", "At a charge of −1, it has 4 Se at 2.54 Å, where In had 4 Se at 2.59 Å.", "At a charge of +1 it or the atoms near it can rearrange, but the best such structure that was found misses being stable by 0.67 eV where it comes nearest: it has 4 Se at 2.47 to 2.60 Å, where In had 4 Se at 2.59 Å, and lies 0.6 Å off the site, and 2 Se atoms have moved 0.9 Å off their sites.", "These energies put the crystal 1 meV per atom above its competing phases of other formulas, which is within the functional's error, so it is taken as level with them, which narrows the chemical potentials' range or fixes them."]}, "run_times": {"this_property": ["Our DFT code, r²SCAN single point, 2 runs (8 atoms): 6 s (75 k-points) and 12 s (200 k-points) on 4 vCPUs (Intel Xeon 6975P-C).", "Our DFT code, r²SCAN single point with band energies, 3 runs (8 atoms): from 8 s (75 k-points, bands at 4 k-points) to 14 s (5×5×5 k-mesh, bands at 70 k-points) on 4 vCPUs, summing to 31 s.", "Our DFT code, HSE06 single point (8 atoms, 75 k-points): 36 s on 16 vCPUs (AMD EPYC).", "Our DFT code, r²SCAN DFPT Γ-point phonons, permittivity and Born charges with their ground state (8 atoms, 200 k-points, further k-points of its own for the field's response): 4.3 min on 4 vCPUs (Intel Xeon 6975P-C).", "pydefect, finite-size charge corrections, 7 runs: 2 s each on 4 vCPUs, summing to 14 s.", "Its runs, timed or not, include those on the perfect crystal, and any on an element, but not those behind its hull of competing phases."]}}